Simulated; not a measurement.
{"property": "capture of carriers at a defect's level", "host": "wurtzite GaN", "formula": "GaN", "space_group": "P6_3mc", "defect": "Be on a site of Ga next to Ca on a site of Ga", "symbol": "Be_Ga–Ca_Ga", "level": "(-1/-2)", "series": ["Capture at the levels of Be_Ga–Ca_Ga in wurtzite GaN", "Capture at the (-1/-2) level of Be_Ga in wurtzite GaN, alone and with a neighbouring defect", "Capture at the (-1/-2) level of Ca_Ga in wurtzite GaN, alone and with a neighbouring defect"], "method": "Every value is calculated by DFT, and not measured, in our plane-wave PAW DFT code. Each is under its method's name: the screened hybrid HSE06; DD-r²SCAN, which is r²SCAN with a share of 1/ε∞ = 0.184 of unscreened exact exchange; the middle-range hybrid HISS; or plain r²SCAN, whose gap is too narrow. The cell has 156 sites, on r²SCAN's lattice, with one mean-value k-point and smooth cutoffs centred on 480 eV (HSE06 and HISS) and 510 eV (DD-r²SCAN and r²SCAN). Each charge's start came from a search of many sites, shapes and spins in r²SCAN and HSE06, on an earlier build. HSE06 relaxed those starts. To find two states that a downhill path joins, one charge's structure is then given the other charge and relaxed. Each method relaxed both states at those spins, and followed each along the line through the minima, with closed shells kept unpolarised. Lower electronic states were searched for at both minima's structures, and not at the other points. The points take a looser SCF tolerance than the default, which moved a test's energy by under 0.2 meV. Where the carrier leaves its orbital on the defect, the difference of the two curves is extended as a straight line. Levels have Kumagai and Oba's correction (Phys. Rev. B 89, 195205), and count from that method's own band edges. The ions beyond the cell are added, as a second vibration that a point charge displaces, to the relaxation energies, Huang–Rhys factors, light, barriers and cross-sections. Cross-sections follow Alkauskas, Yan and Van de Walle (Phys. Rev. B 90, 075202), on each method's anharmonic curves. All take HSE06's electron–phonon coupling with the bands within 26 meV of the edge, uncorrected for the cell's charge, and a point charge's Sommerfeld factor at HSE06's harmonic mean mass. That analysis is by our own code. There is no spin–orbit coupling, dispersion term, vibrational entropy or narrowing of the gap by vibrations.", "lab_check": {"result": "This kind missed most of the marks that were set before it was compared with measurements. Only its levels passed. The figures are HSE06's, mostly for Si, Ge and GaN, and no gate oxide or silicon nitride was checked.", "levels": "Passed in HSE06 and DD-r²SCAN, and missed in the other two. 55 of 57 were found, and missed by 0.13 eV on average (10% of the gap), and by up to 0.67. DD-r²SCAN's missed by 0.13, HISS's by 0.18 and r²SCAN's by 0.28. Differences within a host missed by 0.14 eV, which is 90% of their mean size, though those over 0.2 eV had the right sign in 93% of pairs. The only three in oxides (Ga₂O₃ and ZnO) were all about 0.4 eV too shallow (34 to 71% of their depth). HSE06's gaps of GaN and AlN are 8% too narrow, and the other hybrids' 5 to 16% too wide. Oxides' gaps may be further off.", "relaxation_energies": "Missed. 20 were too large by 0.17 eV on average (53% of the measured mean), as an offset and not a factor, and the other hybrids' were larger still. In GaN about 0.07 eV of that comes from how the measured ones are defined. Changes within a host were good to 28%, and those over 0.1 eV had the right sign in 96% of pairs. Ten phonon energies were 37% too low, largely as they leave out the ions beyond the cell.", "light": "Missed. All 16 energies were too low, by 0.45 eV on average (17%; DD-r²SCAN's missed by 12% and HISS's by 11%) and by up to 1.3 in ZnO, though changes over 0.2 eV within a host all had the right sign. Ten widths in GaN were within 11% on average, but their order was unreliable.", "cross_sections": "Missed badly. 30 of 44 got a value. The 16 that release under three times their relaxation energy were off by a median factor of 10, and by up to 10⁵. The other 14 were off by a median factor of about 6,000, and by up to 10¹⁰ or more, nearly all too low, as were all 7 at attractive centres.", "barriers": "Missed. The cross-sections' own had a value for only 11, which missed by 0.02 eV on average, or as much as their size. Of the 16 classical barriers on the curves, 8 were under 0.1 eV, and the rest were 0.12 to 2.3 eV. So a high barrier or a small cross-section here doesn't show that the real capture is slow."}, "known_error": "A random sample, of 69 levels of 25 defects, was repeated in HSE06 in a cell about twice as large, at one k-point. In gaps over 2 eV the levels moved by 0.3% of the gap on average, the relaxation energies by 1.5% of their mean and the barriers by 5% of theirs. In narrower gaps those were 1.3%, 7% and 27%, the last mostly in a few cases. Cross-sections typically moved under twofold, but at worst by over 10⁵ (in Ge). By the later, fuller set of those repeats, about one in nine distances between the minima, and one in seven Huang–Rhys factors, moved by 10% or more. Searching 26 crossings in all coordinates changed their barriers by about 20% of their mean, and lowered 5 by over 0.1 eV. In a small cell, VASP's HSE06 repeated 172 sums of the two relaxation energies to 0.3% of their mean in the wider gaps, and to 0.5% in the narrower. In one more it ended in another electronic state, and was 55% higher. A barrier that rests on an extended curve is rough. Searching 61 defects again, with three times the random moves, found a lower state at 7 of their 183 stable charges (4%).", "definitions": "Q is the mass-weighted distance along the straight line from the higher charge's minimum (x = 0) to the lower's (x = 1). A charge's relaxation energy is its energy at the other's structure above its own minimum. Its phonon energy is from the cell's curvature along Q about that minimum, and its Huang–Rhys factor counts the phonons in its relaxation. A barrier on the curves is the least classical energy at which the two states meet, with the carrier at its band's edge. Tunnelling or a crossing off the line can make a real activation energy far lower, and a repulsive centre's field adds to it. Marcus's is (released − λ)²/4λ, for the mean relaxation energy λ, where the two are within twofold. A capture is inverted if it releases more than the final charge's relaxation energy. Light's energies are vertical ones, between the level and that band's edge. They're given where they lie in the gap and both charges keep the carrier on the defect, and don't show that it glows. A width is at half height, for a Gaussian. It takes one vibration along the line for all those in the cell, and so is narrower than they would give wherever soft and stiff ones both take part. A cross-section is for direct capture by many phonons alone, into one final structure, and is the coefficient over √(3kT/m), with the density-of-states mass. It leaves out capture through excited or hydrogen-like states, other vibrations, Auger capture and light, so a real one can be far larger. The carrier is taken to be in its band, though many oxides trap holes by themselves. A host's atom between the sites, with an empty site beside it, has sometimes just swung aside by about 1 Å, with its bonds whole. A small v is a vacancy.", "notes_with_values_in_HSE06_unless_they_name_another_method": ["Some of these results are doubtful; see the notes after them."], "band_gap_eV": {"HSE06": 3.21, "DD-r²SCAN": 3.69, "HISS": 4.06, "r²SCAN": 2.36}, "level_above_valence_band_eV": {"HSE06": 1.41, "DD-r²SCAN": 1.7, "HISS": 1.8, "r²SCAN": 0.95}, "distance_between_the_minima_u½Å": {"HSE06": 1.7, "DD-r²SCAN": 1.73, "HISS": 1.75, "r²SCAN": 1.59}, "longest_move_of_an_atom_Å": {"HSE06": 0.13, "DD-r²SCAN": 0.13, "HISS": 0.15, "r²SCAN": 0.13}, "part_of_each_relaxation_energy_from_ions_beyond_the_cell_eV": 0.14, "states": [{"charge": -1, "net_spin_μB": 1, "structure_in_HSE06": "One Be lies on a 4-fold site of Ga, with 4 N at 1.79 to 1.81 Å. One Ca lies on a 4-fold site of Ga, with 4 N at 2.21 to 2.25 Å. Those two atoms are 3.14 Å apart.", "relaxation_energy_eV": {"HSE06": 0.63, "DD-r²SCAN": 0.67, "HISS": 0.76, "r²SCAN": 0.44}, "phonon_energy_meV": {"HSE06": 38, "DD-r²SCAN": 39, "HISS": 40, "r²SCAN": 35}, "Huang_Rhys_factor": {"HSE06": 14.0, "DD-r²SCAN": 15.0, "HISS": 17.0, "r²SCAN": 10.0}}, {"charge": -2, "net_spin_μB": 0, "structure_in_HSE06": "One Be lies on a 4-fold site of Ga, with 4 N at 1.71 to 1.89 Å. One Ca lies on a 4-fold site of Ga, with 4 N at 2.21 to 2.25 Å. Those two atoms are 3.15 Å apart.", "relaxation_energy_eV": {"HSE06": 0.68, "DD-r²SCAN": 0.71, "HISS": 0.78, "r²SCAN": 0.59}, "phonon_energy_meV": {"HSE06": 40, "DD-r²SCAN": 41, "HISS": 43, "r²SCAN": 39}, "Huang_Rhys_factor": {"HSE06": 15.0, "DD-r²SCAN": 15.0, "HISS": 16.0, "r²SCAN": 13.0}}], "electron_capture": {"reaction": "Be_Ga–Ca_Ga(-1) + e⁻ → Be_Ga–Ca_Ga(-2)", "centre": "repulsive", "energy_released_eV": {"HSE06": 1.81, "DD-r²SCAN": 1.99, "HISS": 2.26, "r²SCAN": 1.41}, "Marcus's_barrier_eV": {"HSE06": 0.5, "DD-r²SCAN": 0.61, "HISS": 0.72, "r²SCAN": 0.39}, "emitted_light_eV": {"HSE06": 1.12, "DD-r²SCAN": 1.28, "HISS": 1.47, "r²SCAN": 0.83}, "its_width_at_0_K_eV": {"HSE06": 0.44, "DD-r²SCAN": 0.44, "HISS": 0.46, "r²SCAN": 0.41}, "absorbed_light_that_frees_the_carrier_eV": {"HSE06": 2.43, "DD-r²SCAN": 2.66, "HISS": 3.02, "r²SCAN": 1.86}, "doubts_on_the_cross_section": "With the coupling at Be_Ga–Ca_Ga(-1) instead, HSE06 gives 1.2e-24 cm².", "direct_multiphonon_cross_section_at_300_K_cm²": {"HSE06": 6.7e-22, "DD-r²SCAN": 6.5e-23, "HISS": 4.6e-24, "r²SCAN": 2.8e-20}, "its_range_among_the_hybrids_in_decades": 2.2, "in_HSE06": {"coupling_eV_per_u½Å": 0.0086, "coupling_taken_at": "Be_Ga–Ca_Ga(-2)", "Sommerfeld_factor_at_300_K": 0.034, "coefficient_at_300_K_cm³_per_s": 1.7e-14, "cross_section_cm²": {"150 K": 5.1e-23, "450 K": 5.1e-21}, "its_activation_energy_near_300_K_eV": 0.12}}, "hole_capture": {"reaction": "Be_Ga–Ca_Ga(-2) + h⁺ → Be_Ga–Ca_Ga(-1)", "centre": "attractive", "energy_released_eV": {"HSE06": 1.41, "DD-r²SCAN": 1.7, "HISS": 1.8, "r²SCAN": 0.95}, "barrier_rests_on_an_extended_curve_in": "HSE06, DD-r²SCAN, HISS and r²SCAN", "Marcus's_barrier_eV": {"HSE06": 0.21, "DD-r²SCAN": 0.37, "HISS": 0.35, "r²SCAN": 0.09}, "emitted_light_eV": {"HSE06": 0.78, "DD-r²SCAN": 1.03, "HISS": 1.04, "r²SCAN": 0.51}, "its_width_at_0_K_eV": {"HSE06": 0.39, "DD-r²SCAN": 0.41, "HISS": 0.45, "r²SCAN": 0.32}, "absorbed_light_that_frees_the_carrier_eV": {"HSE06": 2.09, "DD-r²SCAN": 2.41, "HISS": 2.58, "r²SCAN": 1.54}, "doubts_on_the_cross_section": "An attractive centre often captures much faster through its hydrogen-like states.", "direct_multiphonon_cross_section_at_300_K_cm²": {"HSE06": 1.1e-15, "DD-r²SCAN": 4.8e-17, "HISS": 7.3e-17, "r²SCAN": 7.6e-15}, "its_range_among_the_hybrids_in_decades": 1.4, "in_HSE06": {"coupling_eV_per_u½Å": 0.04, "coupling_taken_at": "Be_Ga–Ca_Ga(-1)", "Sommerfeld_factor_at_300_K": 23.0, "coefficient_at_300_K_cm³_per_s": 1.1e-08, "cross_section_cm²": {"150 K": 8.9e-16, "450 K": 1.8e-15}, "its_activation_energy_near_300_K_eV": 0.03}}, "agreement_between_methods": {"the_level_lies": {"in the gap's lower half": "HSE06, DD-r²SCAN, HISS and r²SCAN"}, "the_lower_barrier_on_the_curves_is": {"the hole's": "HSE06, DD-r²SCAN and HISS", "neither, within 0.05 eV or both too high": "r²SCAN"}, "the_electron's_capture_is": {"inverted": "HSE06, DD-r²SCAN, HISS and r²SCAN"}, "the_hole's_capture_is": {"inverted": "HSE06, DD-r²SCAN, HISS and r²SCAN"}, "range_of_λ_among_the_hybrids_as_percent_of_its_mean": 16}, "atoms_in_HSE06": {"orbital_that_takes_the_carrier": "By Löwdin's projections at x = 0.5 and one k-point, which can make like atoms differ, it has 67% on N2 (mostly p) and 8% on N1 (mostly p), and 2% on the half of the atoms that is furthest from the defect.", "bonds_and_near_distances_that_change_most_Å_from_-1_to_-2": ["Ga1–N2 1.983 → 1.884", "N2–Ga2 1.965 → 1.876", "N2–Be1 1.798 → 1.713", "Be1–N3 1.812 → 1.888", "N4–Be1 1.813 → 1.879", "Ga1–N8 1.957 → 2.004"], "columns": "atom | place at x = 0, in Å from the defect's middle | move to x = 1, in Å | moments at x = 0 and 1, in μB | Bader charges likewise", "nearest_atoms": ["Be1 | -0.76 -1.37 0.06 | -0.05 0.10 -0.06 | 0.01 0.00 | 1.72 1.72", "Ca1 | 0.76 1.37 -0.06 | 0.07 0.04 0.04 | 0.07 0.00 | 1.47 1.46", "N1 | -2.24 -2.15 -0.57 | -0.02 -0.04 0.01 | 0.08 0.00 | -1.77 -1.80", "N2 | -1.07 0.23 -0.69 | 0.10 0.07 0.04 | 0.68 0.00 | -1.41 -1.89", "N3 | 0.77 -2.12 -0.56 | 0.01 -0.01 -0.01 | 0.00 0.00 | -1.81 -1.79", "N4 | -0.72 -1.26 1.87 | -0.01 0.00 0.01 | 0.00 0.00 | -1.81 -1.79", "N5 | 2.67 0.46 -0.67 | 0.04 -0.02 -0.02 | 0.01 0.00 | -1.74 -1.75", "N6 | 0.87 3.52 -0.66 | 0.00 0.04 -0.02 | 0.01 0.00 | -1.74 -1.75", "N7 | 0.86 1.49 2.17 | 0.00 0.00 0.05 | 0.00 0.00 | -1.74 -1.75", "N8 | 0.85 1.48 -3.12 | 0.01 0.00 -0.01 | 0.01 0.00 | -1.69 -1.70", "Ga1 | -0.78 0.51 -2.63 | 0.00 0.00 0.11 | 0.02 0.00 | 1.66 1.65", "Ga2 | -2.41 1.47 0.05 | 0.07 -0.06 -0.04 | 0.02 0.00 | 1.66 1.66", "N9 | -3.96 0.56 -0.62 | -0.01 0.01 0.01 | 0.03 0.00 | -1.68 -1.69"]}, "curves_in_HSE06": {"columns": "x | Q in u½Å | the cell's energy in eV above its own minimum, of Be_Ga–Ca_Ga(-1) | of Be_Ga–Ca_Ga(-2). Brackets mark a point that the curve leaves out, as one charge's electrons are changing their state there or before it, and a dash one that wasn't obtained.", "points": ["-2.36 | -4.01 | 2.583 | 5.272", "-1.70 | -2.90 | 1.389 | 3.580", "-1.10 | -1.88 | 0.594 | 2.248", "-0.53 | -0.90 | 0.139 | 1.231", "0.00 | 0.00 | 0.000 | 0.541", "0.25 | 0.43 | 0.031 | 0.308", "0.50 | 0.85 | 0.124 | 0.139", "0.75 | 1.28 | 0.277 | 0.035", "1.00 | 1.70 | 0.483 | 0.000", "1.50 | 2.56 | (0.979) | 0.145", "2.01 | 3.43 | – | 0.607", "2.53 | 4.31 | – | 1.405", "3.07 | 5.23 | – | 2.603"]}, "host_crystal": {"primitive_cell_Å": ["3.1839 0.0000 0.0000", "-1.5920 2.7574 0.0000", "0.0000 0.0000 5.1846"], "supercell_matrix": [[3, -1, 1], [-2, -3, 2], [1, -2, -2]], "nearest_image_Å": 12.6, "means_over_directions_in_r²SCAN": {"optical_permittivity": 5.43, "static_permittivity": 9.95, "mean_longitudinal_optical_phonon_meV": 91}, "masses_of_one_band_and_valley_in_HSE06": {"electron": {"density_of_states": 0.2, "harmonic_mean": 0.2}, "hole": {"density_of_states": 1.4, "harmonic_mean": 0.51}}}, "notes_on_the_results": {"notes_with_values_in_HSE06_unless_they_name_another_method": ["In the search for starts this pair at -2 lay above its separated parts at every Fermi level, so there it isn't bound, and would last only while they can't move."]}, "run_times": ["HSE06 relaxation and search for lower electronic states in our DFT code, 3 runs (156 atoms): 21 to 23 s each on one H100.", "HSE06 in our DFT code: both charges' relaxations, the points of both curves, and the searches for lower electronic states (156 atoms): 157 s on one H100.", "HSE06 relaxation of the perfect supercell, and band edges in the primitive cell, in our DFT code (156 atoms): 19 s on one H200.", "HSE06 electron–phonon couplings with the band edges in our DFT code (156 atoms): 135 s on one H100.", "DD-r²SCAN in our DFT code: both charges' relaxations, the points of both curves, and the searches for lower electronic states (156 atoms): 198 s on one H100.", "DD-r²SCAN relaxation of the perfect supercell, and band edges in the primitive cell, in our DFT code (156 atoms): 17 s on one H200.", "HISS in our DFT code: both charges' relaxations, the points of both curves, and the searches for lower electronic states (156 atoms): 222 s on one H100.", "HISS relaxation of the perfect supercell, and band edges in the primitive cell, in our DFT code (156 atoms): 28 s on one H200.", "r²SCAN in our DFT code: both charges' relaxations, the points of both curves, and the searches for lower electronic states (156 atoms): 827 s on 32 vCPUs (AMD EPYC 9755).", "r²SCAN relaxation of the perfect supercell, and band edges in the primitive cell, in our DFT code (156 atoms): 12 s on one H200."]}